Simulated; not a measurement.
{"formula": "TlMnCl3", "space_group": "Pnma", "property": "magnetocrystalline anisotropy and orbital moments", "method": {"name": "r²SCAN with spin–orbit coupling, in the projected form, by second variation, without the spins' canting", "program": "dft", "known_error": "On insulators with first-row d³ or high-spin d⁵ ions in our tests, it missed the measured anisotropy by up to 0.35 meV per magnetic atom. On eight of those in the DFT code, second variation missed by up to 0.13 meV, which was half of that crystal's measured value, and gave the wrong sign for one with a tiny anisotropy. r²SCAN has no unique form for spins that can tilt. On 60 random magnets with small cells, in the DFT code but with older PAW data and coarser k-meshes, the spin–orbit part in its multicollinear form, which we trust less, differed from the projected form's by a median of 21%, and had the other sign for 6."}, "notes": ["Spin–orbit coupling is added to the collinear state by second variation. In r²SCAN the spin moments within atomic spheres are Mn ±4.42 μB. This calculation leaves out the U, so its moments and gap differ from the ground state's. Without spin–orbit coupling, and on a rough k-mesh, the gap is about 3.8 eV.", "With so heavy an element, second variation can be a third off a self-consistent result.", "The anisotropy is for 0 K, and includes the dipolar energy. We haven't tested the orbital moments against measurements.", "The remaining notes are on the crystal's structure and ground state.", "In our tests on five chlorides and bromides, the gap in r²SCAN with a U was up to 1.5 eV too narrow.", "With spin–orbit coupling a gap in r²SCAN+U is usually too narrow, so it needn't be nearer the real one than the gap without.", "r²SCAN+U can choose the wrong magnetic order, or give one to a crystal that really has none."], "caution": "Some of these results are doubtful; see the notes after them.", "values": {"anisotropy_constant_MJ_per_m3": 0.0016, "anisotropy_energy_meV_per_magnetic_atom": 0.0013, "easy_axis": "c", "hard_axis": "a", "direction_is_clear_of_the_known_error": false, "orbital_moments_μB": {"spins along c": {"Mn": 0.005}, "spins along b": {"Mn": 0.005}}}, "structure": {"cell": {"a": 7.092, "b": 10.077, "c": 7.074}, "sites": [["Tl", "4c", 0.0303, 0.25, 0.5052], ["Mn", "4a", 0, 0, 0], ["Cl", "4c", 0.4976, 0.25, 0.4552], ["Cl", "8d", 0.2189, 0.5226, 0.2812]], "relaxed_in": "r²SCAN+U (U = 1.7 eV on Mn)", "starting_structure": "a calculated one from the Materials Project"}, "ground_state": {"method": "r²SCAN+U", "program": "dft", "energy_above_hull_meV_per_atom": 9, "magnetic_order": "antiferromagnetic"}, "notes_on_the_results": {"notes": ["In the calculated order, spins are opposed in all of the Mn–Mn pairs at 5.01 Å and in all at 5.04 Å. The real crystal's pattern can be another.", "The easiest direction comes out as c. Spins along b cost 0.0013 meV per magnetic atom more, and along a, the hardest, 0.0063. The barrier between the first two is K = 0.0016 MJ/m³. K is less than semilocal functionals usually miss by in an insulator, so which direction is easier isn't settled.", "In meV per magnetic atom, the energy along b less that along c is made of +0.0017 from spin–orbit coupling in second variation and −0.0004 from the dipolar fields between the atoms (without a sample's shape). Half the change in each element's spin–orbit energy is Tl +0.0009, Mn +0.0010, Cl −0.0001. That splits what two elements cause together equally between them, and would add up to the first part if second order were exact.", "Orbital moments are means over a site's atoms, projected on orthogonalised (Löwdin) atomic orbitals, in second variation, and positive where parallel to the atom's spin.", "The dipolar part is summed over the spin density of the run without spin–orbit coupling. It leaves out each atom's field on itself, taking an atom to be all the points that lie nearest to it. With touching spheres as the atoms, it would be −0.0006 meV per magnetic atom, in place of −0.0004.", "In its projected form, r²SCAN sees the spin density only along the direction that is being tested, so a tilt of the spins away from that direction has no exchange field. Symmetry lets the spins cant when they lie along some of these directions. The projected form leaves out the energy of that canting, which can exceed the whole anisotropy, and reverse its sign. Second variation in the multicollinear form, which includes canting but can also give an ion a false anisotropy, above all one of spin ½, would make the whole energy along b less that along c +0.0017 meV per magnetic atom, in place of +0.0013.", "The finest k-mesh has 192 points, with a smearing of 0.05 eV. The directions are compared by their free energies at that smearing. The PAW data and the cutoff, of 528 eV, are the defaults of the DFT code.", "The remaining notes are on the crystal's structure and ground state.", "The crystal lies 9 meV per atom above another structure of this formula, one from the Materials Project in space group Pnma too but with its atoms arranged differently."]}, "run_times": {"this_property": ["r²SCAN single point (20 atoms, 24 k-points, spin-polarised): 13 s on 8 vCPUs (Intel Xeon).", "NumPy and SciPy, dipolar sum over the spin density: 14 s on 8 vCPUs (Intel Xeon).", "r²SCAN single point with force-theorem magnetic anisotropy, continued from the converged state, 3 runs (20 atoms, 24 k-points, spin-polarised): from 36 s to 2.4 min (192-point k-mesh for the non-self-consistent bands) on 8 vCPUs (Intel Xeon), summing to 4.8 min.", "Together these used 42 vCPU-minutes."]}}